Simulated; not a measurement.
{"formula": "Y3Mg3IrPdCu", "space_group": "P-6", "property": "surface energy and work function", "of": {"face": "(1 1 -2 0)", "terminations": ["Mg, with Y at 0.20 Å beneath it as cut", "2 Mg, with IrPdCu at 0.91 Å beneath it as cut"]}, "method": {"name": "r²SCAN on a slab", "program": "dft", "known_error": "In our r²SCAN tests, work functions were 0.2 eV too low on average and up to 0.7 (37 faces of 16 crystals), and five elements' mean surface energies within 21% of measurement; compounds' are untested."}, "notes": ["The surface stress is rough: in our test on one face of a metal, it went from 0.8 to 1.9 N/m with the mesh and the thickness.", "The cut breaks 19.6 Y–Mg (3.22 to 3.38 Å), 3.9 Mg–Ir (2.87 Å), 3.9 Mg–Pd (2.87 Å), 3.9 Y–Ir (2.92 Å), 3.9 Y–Pd (3.05 Å) and 2.0 Y–Cu (3.09 Å) bonds per nm², for the two new faces together.", "The slab's two sides differ, so its energy and stress are their means, and any pair of numbers is in the order of the terminations.", "The slab is bare and stoichiometric. A learned potential (PET-OMat) chose its cut and starting positions, from which r²SCAN relaxed it, with its middle held. A reconstruction may have been missed, and no other thickness was tried.", "The values leave out spin–orbit coupling."], "structure": {"cell": {"a": 7.451, "c": 3.95}, "sites": [["Y", "3j", 0.0747, 0.3193, 0], ["Mg", "3k", 0.4224, 0.3335, 0.5], ["Ir", "1b", 0, 0, 0.5], ["Pd", "1d", "1/3", "2/3", 0.5], ["Cu", "1e", "2/3", "1/3", 0]], "relaxed_in": "r²SCAN", "starting_structure": "a calculated one from the Open Quantum Materials Database", "slab": {"atoms": 27, "thickness_A": 11.2, "surface_cell": {"a": 3.95, "b": 12.91, "gamma": 90.0}}}, "values": {"mean_surface_energy_J_per_m2": 1.14, "work_function_eV": [3.12, 3.42], "mean_tensile_surface_stress_averaged_over_directions_N_per_m": 1.3, "outer_atoms_move_out_from_slab_middle_A": [{"Mg": -0.01}, {"Mg": 0.0}]}, "ground_state": {"method": "r²SCAN", "program": "dft", "energy_above_hull_meV_per_atom": 0, "magnetic_order": "none"}, "notes_on_the_results": {"notes": ["Another cut of this face gives 1.15 J/m², as the mean of its two sides."]}, "run_times": {"this_property": ["The learned potential PET-OMat, first guess at the structure, which DFT may not use (9 atoms): 11 s on 4 vCPUs (AMD EPYC).", "The learned potential PET-OMat, screening and relaxations of candidate slabs, 3 runs (at most 112 atoms): from 27 s (1 face) to 4.2 min (12 faces) on 16 vCPUs (AMD EPYC), summing to 6.2 min.", "r²SCAN relaxation in a fixed cell, 5 runs (cell with vacuum): from 38 s (18 atoms, 50 k-points, 5 steps) to 2.7 min (36 atoms, 30 k-points, 6 steps) on 16 vCPUs, summing to 6.8 min.", "r²SCAN single point, 9 runs: from 9 s (9 atoms, 1,088 k-points) to 2.1 min (36 atoms, 56 k-points, cell with vacuum) on 16 vCPUs, summing to 8.2 min.", "Together these used 5.7 vCPU-hours.", "These runs were for 5 cuts of its faces together."]}}